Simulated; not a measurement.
{"formula": "La2ZnAl", "space_group": "Fm-3m", "property": "plasma frequency and Fermi velocity", "method": {"name": "r²SCAN", "program": "The DFT code and BoltzTraP2 26.3.1", "known_error": "In our tests on 28 metals, its plasma frequencies missed the measured ones by 13% in the median and were mostly too high, most of all in the magnets Fe and FeSn, at 1.7 and 2.6 times the measured."}, "notes": ["BoltzTraP2 interpolated the bands from 165 irreducible k-points. The sums over the Fermi surface are at 300 K, without spin–orbit coupling. The plasma frequency is Drude's, unscreened. All electrons are taken to have one mean free path λ, which isn't calculated. Correlations that make electrons heavier are left out."], "structure": {"cell": {"a": 7.592}, "sites": [["La", "8c", 0.25, 0.25, 0.25], ["Zn", "4a", 0, 0, 0], ["Al", "4b", 0.5, 0.5, 0.5]], "relaxed_in": "r²SCAN", "starting_structure": "a calculated one from the Alexandria database"}, "values": {"plasma_frequency_eV": 3.05, "rms_fermi_velocity_1e5_m_per_s": 3.17, "resistivity_times_mean_free_path_1e-16_ohm_m2": 20.5}, "ground_state": {"method": "r²SCAN", "program": "dft", "energy_above_hull_meV_per_atom": 43, "magnetic_order": "none"}, "notes_on_the_results": {"notes": ["On their own k-mesh, these sums have 0.96 states per eV and atom at the Fermi level."]}, "run_times": {"this_property": ["r²SCAN single point with band energies, 5 runs (4 atoms, 432 k-points): from 4 s (bands at 35 k-points) to 15 s (bands at 320 k-points) on 4 vCPUs (AMD EPYC), summing to 43 s.", "BoltzTraP2, band interpolation and Boltzmann transport, 3 runs (4 atoms, 4 bands): from 8 s (35 irreducible k-points) to 9 s (165 irreducible k-points) on 4 vCPUs (AMD EPYC), summing to 25 s.", "Together these used 4.5 vCPU-minutes."]}}